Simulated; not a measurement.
{"formula": "Na2S2", "space_group": "P-62m", "property": "Raman spectrum", "method": {"name": "harmonic modes at Γ, from force constants, Born charges and Raman tensors by perturbation theory in r²SCAN, with Placzek's formula for a powder's areas at 532 nm and 300 K, off resonance", "program": "The DFT code, with our own scripts for the modes, their symmetries and their areas", "known_error": "In our tests on 40 insulators, half of 110 measured Raman lines were met within 1.4%, and nine in ten within 7%; the line of largest area was the one that is measured strongest in 8 of 10 crystals (whose spectra we took from memory), and no efficiency was set against a measured one."}, "notes": ["Strongest means of largest area. Widths aren't calculated, and a narrow line may stand taller.", "Only a few kinds of bond are examined in naming a mode's motion, so it may also stretch others.", "Polar modes are given at their transverse frequencies, with only the Raman area that is scattered within about 15 cm⁻¹ of those. Their longitudinal and oblique waves scatter at other frequencies, and are left out of the lines, the total and the shares.", "Stability away from Γ wasn't calculated.", "The remaining notes are on the crystal's structure and ground state.", "The gap in r²SCAN is typically 20 to 30% too narrow, by our tests."], "caution": "Some of these results are doubtful; see the notes after them.", "values": {"lines_allowed_by_symmetry": 15, "strongest_line_cm-1": 459, "strongest_line_percent_of_area": 69, "strongest_line_efficiency_1e-9_per_cm_per_sr": 1300, "total_efficiency_1e-9_per_cm_per_sr": 1900, "lines": [{"frequency_cm-1": 87, "symmetry": "E″", "area_percent_of_strongest": "<1", "kinetic_energy_and_motion": "S 99%; turns S₂ groups"}, {"frequency_cm-1": 114, "symmetry": "E″", "area_percent_of_strongest": 3, "kinetic_energy_and_motion": "S 55%, Na 45%; turns S₂ groups"}, {"frequency_cm-1": 125, "symmetry": "E″", "area_percent_of_strongest": "<1", "kinetic_energy_and_motion": "Na 72%, S 28%"}, {"frequency_cm-1": 131, "symmetry": "E′", "area_percent_of_strongest": "<1", "kinetic_energy_and_motion": "S 59%, Na 41%; shifts S₂ groups"}, {"frequency_cm-1": 138, "symmetry": "E′", "area_percent_of_strongest": "<1", "kinetic_energy_and_motion": "Na 61%, S 39%"}, {"frequency_cm-1": 148, "symmetry": "A1′", "area_percent_of_strongest": 3, "kinetic_energy_and_motion": "Na 100%"}, {"frequency_cm-1": 149, "symmetry": "E″", "area_percent_of_strongest": 2, "kinetic_energy_and_motion": "S 68%, Na 32%; turns S₂ groups"}, {"frequency_cm-1": 163, "symmetry": "E′", "area_percent_of_strongest": "<1", "kinetic_energy_and_motion": "Na 91%"}, {"frequency_cm-1": 164, "symmetry": "E″", "area_percent_of_strongest": "<1", "kinetic_energy_and_motion": "Na 50%, S 50%"}, {"frequency_cm-1": 185, "symmetry": "E′", "area_percent_of_strongest": "<1", "kinetic_energy_and_motion": "S 58%, Na 42%; shifts S₂ groups"}, {"frequency_cm-1": 207, "symmetry": "E′", "area_percent_of_strongest": "<1", "kinetic_energy_and_motion": "Na 64%, S 36%"}, {"frequency_cm-1": 212, "symmetry": "E′", "area_percent_of_strongest": "<1", "kinetic_energy_and_motion": "Na 60%, S 40%"}, {"frequency_cm-1": 215, "symmetry": "A1′", "area_percent_of_strongest": "<1", "kinetic_energy_and_motion": "Na 100%"}, {"frequency_cm-1": 459, "symmetry": "A1′", "area_percent_of_strongest": 100, "kinetic_energy_and_motion": "S 100%; stretches S–S"}, {"frequency_cm-1": 479, "symmetry": "A1′", "area_percent_of_strongest": 36, "kinetic_energy_and_motion": "S 99%; stretches S–S"}], "optical_modes_by_where_symmetry_allows_them": {"Raman": "4A1′ + 5E″", "infrared": "3A2″", "Raman and infrared": "6E′", "neither Raman nor infrared": "A1″ + 3A2′"}, "mean_electronic_permittivity": 3.48}, "structure": {"cell": {"a": 7.587, "c": 5.364}, "sites": [["Na", "3f", 0.3102, 0, 0], ["Na", "3g", 0.644, 0, 0.5], ["S", "2e", 0, 0, 0.3016], ["S", "4h", "1/3", "2/3", 0.1999]], "relaxed_in": "r²SCAN", "starting_structure": "a calculated one from the Materials Project"}, "ground_state": {"method": "r²SCAN", "program": "dft", "energy_above_hull_meV_per_atom": 0, "magnetic_order": "none"}, "notes_on_the_results": {"notes": ["In the vibration at 459 cm⁻¹, with the largest move of an atom taken as 0.1 Å, the first-order changes of length include 0.00 to +0.20 Å for S–S (2.13 to 2.15 Å long) and −0.06 to +0.04 Å for Na–S (2.83 to 2.93 Å long, and changing most at 2.93).", "For the three strongest lines, the sites with at least 15% of the kinetic energy are: S2 (100%) in the A1′ line at 459 cm⁻¹; S1 (99%) in the A1′ line at 479 cm⁻¹; Na1 (44%), S2 (37%) and S1 (18%) in the E″ line at 114 cm⁻¹. An element's sites are numbered in the structure's order.", "With a least direct gap of only 2.05 eV in r²SCAN, the Raman strengths are rough, and in our test a gap of 1.2 eV gave ZnO the wrong strongest line. They grow fast as a gap narrows, so any error in the gap shows in them, and a laser of 2.33 eV that is near the real gap, or above it, gives other strengths, by resonance."]}, "run_times": {"this_property": ["r²SCAN DFPT Γ-point phonons, permittivity and Born charges with their ground state (12 atoms, 80 k-points, 175-point k-mesh for the density and further k-points of its own for the field's response): 41 s on 16 vCPUs (AMD EPYC).", "r²SCAN DFPT Raman tensors and χ⁽²⁾ with their ground state (12 atoms, 45 k-points, 288-point k-mesh for the density and further k-points of its own for the field's response): 89 s on 16 vCPUs (AMD EPYC).", "Together these used 35 vCPU-minutes."]}}